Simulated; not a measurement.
{"formula": "RaF2", "space_group": "Fm-3m", "property": "lattice thermal conductivity", "of": {"temperature_K": 300}, "method": {"name": "the phonons' Boltzmann equation with three-phonon, four-phonon and isotope scattering, and wave-like tunnelling between branches, on forces from r²SCAN", "program": "The DFT code, phono3py 4.13 and FourPhonon 1.3, with our own scripts for the force constants", "known_error": "In our test of r²SCAN near 300 K on 44 crystals that are bonded in three dimensions, it lay typically 13% above single crystals' measured values and 50% above polycrystals', and one in ten was off by a factor of 2."}, "notes": ["The conductivity is a mean over directions, for the perfect lattice as it is at 0 K, whether or not that survives to this temperature.", "The force constants were fitted to the forces in 70 randomly displaced supercells, with Born charges found by perturbation theory with r²SCAN.", "The strongest bonds set the cubic forces' share, which says little of a loosely held atom.", "The carriers' medians are weighted by the heat that each mode carries, and that of the free path needn't be the product of the other two. These medians follow whichever modes still carry the heat, so more scattering can raise them.", "Branches are counted from the lowest at each wavevector.", "The phonons' mesh has 4,913 wavevectors, and a listed mode's share of the heat is that of all its equivalent wavevectors together. The modes nearest Γ also stand for the longer waves that the mesh misses, so their shares, and those of the lowest frequencies, depend on the mesh.", "Tunnelling between branches is in the conductivity, and is left out of the shares of the heat and of the medians.", "The grains' walls are taken to scatter every phonon.", "Ra is taken as one isotope, and the defects that radioactive decay leaves in a real crystal, which lower its conductivity, are left out.", "Wavevectors q are in the reciprocal axes of the conventional cell.", "The vibrations are calculated without spin–orbit coupling, which can shift them with such heavy atoms.", "The remaining notes are on the crystal's structure and ground state.", "Nearly all the compounds of Ra from which the hull is built are copies of like elements' compounds, so a missing competing phase is likelier than usual.", "The gap of a halide in r²SCAN is typically 25 to 35% too narrow, by our tests.", "With spin–orbit coupling a gap in r²SCAN is usually too narrow, so it needn't be nearer the real one than the gap without."], "structure": {"cell": {"a": 6.391}, "sites": [["Ra", "4a", 0, 0, 0], ["F", "8c", 0.25, 0.25, 0.25]], "relaxed_in": "r²SCAN", "starting_structure": "a measured one from the Crystallography Open Database"}, "values": {"conductivity_W_per_m_K": 8.6, "isotopically_pure_conductivity_W_per_m_K": 8.6, "conductivity_in_100_nm_grains_W_per_m_K": 4.9, "frequency_below_which_heat_is_carried_in_100_nm_grains_cm-1": {"50%": 59, "90%": 105}, "percent_of_heat_by_the_lowest_three_branches_in_100_nm_grains": 91, "lattice_thermal_diffusivity_mm2_per_s": 4.8, "isochoric_heat_capacity_MJ_per_m3_K": 1.79, "heat_carriers": {"median_free_path_nm": 64, "median_speed_km_per_s": 1.8, "median_lifetime_ps": 25, "percent_of_heat_capacity_that_carries_half_the_heat": 1.6}, "frequency_below_which_heat_is_carried_cm-1": {"50%": 45, "90%": 85}, "percent_of_heat_by_frequency_cm-1": {"0 to 20": 20, "20 to 40": 25, "40 to 60": 22, "60 to 80": 19, "80 to 100": 7, "100 to 120": 1, "120 to 140": 0, "140 to 160": 0, "160 to 180": 1, "over 180": 4}, "percent_of_heat_by_branch": {"1": 25, "2": 34, "3": 36, "4": 1, "5": 1, "6": 3, "7 to 9": 1}, "modes_that_carry_the_most_heat": [{"branch": 3, "at": "q = (2/17, 0, 0)", "equivalent_wavevectors": 6, "frequency_cm-1": 21, "speed_km_per_s": 3.4, "lifetime_ps": 290, "percent_of_heat": 5.2}, {"branch": 3, "at": "q = (1/17, 1/17, 1/17)", "equivalent_wavevectors": 8, "frequency_cm-1": 19, "speed_km_per_s": 3.5, "lifetime_ps": 170, "percent_of_heat": 4.7}, {"branch": 2, "at": "q = (1/17, 1/17, 1/17)", "equivalent_wavevectors": 8, "frequency_cm-1": 9, "speed_km_per_s": 1.8, "lifetime_ps": 510, "percent_of_heat": 3.4}, {"branch": 1, "at": "q = (1/17, 1/17, 1/17)", "equivalent_wavevectors": 8, "frequency_cm-1": 9, "speed_km_per_s": 1.8, "lifetime_ps": 510, "percent_of_heat": 3.4}, {"branch": 3, "at": "q = (3/17, 1/17, 1/17)", "equivalent_wavevectors": 24, "frequency_cm-1": 35, "speed_km_per_s": 3.4, "lifetime_ps": 60, "percent_of_heat": 3.2}, {"branch": 3, "at": "q = (2/17, 2/17, 0)", "equivalent_wavevectors": 12, "frequency_cm-1": 30, "speed_km_per_s": 3.4, "lifetime_ps": 84, "percent_of_heat": 2.5}, {"branch": 1, "at": "q = (2/17, 2/17, 0)", "equivalent_wavevectors": 12, "frequency_cm-1": 15, "speed_km_per_s": 1.7, "lifetime_ps": 240, "percent_of_heat": 1.7}, {"branch": 3, "at": "q = (5/17, 1/17, 1/17)", "equivalent_wavevectors": 24, "frequency_cm-1": 54, "speed_km_per_s": 3.1, "lifetime_ps": 44, "percent_of_heat": 1.7}], "heat_capacity_weighted_anharmonic_linewidth_percent_of_frequency": 2.4, "cubic_forces_at_classical_thermal_displacements_percent_of_harmonic": 25, "four_phonon_percent_of_heat_carrying_phonons_scattering": 11, "tunnelling_percent_of_conductivity": 1}, "ground_state": {"method": "r²SCAN", "program": "dft", "energy_above_hull_meV_per_atom": 0, "magnetic_order": "none"}, "notes_on_the_results": {"notes": ["The conductivity would be 14% higher without four-phonon scattering, and 1% lower in the relaxation-time approximation.", "Our own correction for the longest sound waves, which phono3py's mesh samples poorly, gives 9% of the conductivity.", "By the fitted force constants, the lowest optical mode at Γ is 170 cm⁻¹, with 86% of its kinetic energy on F and 14% on Ra; and the lowest mode of the waves that double the cell, at L, is 50 cm⁻¹, moving the atoms mostly across the wavevector, with 93% of its kinetic energy on Ra.", "A separate calculation of its harmonic spectrum, by frozen waves, found no imaginary mode at its own wavevectors."]}, "run_times": {"this_property": ["Drawing of randomly displaced supercells: 1 s on 4 vCPUs (AMD EPYC).", "r²SCAN single point, 74 runs: from 12 s (18 atoms, 6 k-points) to 60 s (30 atoms, 12 k-points) on 4 vCPUs (AMD EPYC), summing to 38 min.", "r²SCAN DFPT permittivity and Born charges with their ground state (3 atoms, 5×5×5 k-mesh): 8 s on 4 vCPUs (AMD EPYC).", "phono3py and FourPhonon, phonon Boltzmann transport with three-phonon scattering and randomly sampled four-phonon processes, after a fit of force constants to given forces (3 atoms, 4,913 three-phonon q-points): 72 s on 16 vCPUs (Intel Xeon).", "Together these used 2.9 vCPU-hours."]}}